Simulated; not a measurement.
{"formula": "MnN4H8Cl2", "space_group": "C2/m", "property": "electronic permittivity and Born charges", "method": {"name": "HSE06 perturbation theory, with the ions held, on the structure from r²SCAN+rVV10, in its magnetic order and averaged over that order's domains", "program": "dft", "known_error": "In our tests of HSE06 on 15 magnetic insulators, beside four in which it gave no value or didn't finish, the electronic permittivity was typically 6% from the measured one, and no crystal's mean error was much over 10%, except in two compounds of Eu, whose values were 20 and 51% too high, but no tested crystal was molecular or hydrogen-bonded or was made of layers or chains."}, "notes": ["The indices and the reflectance, at normal incidence, hold well below the gap and above the vibrations, and the polarisability is by Clausius and Mossotti's relation. A single permittivity is a mean over directions, and the single index and the reflectance follow from the mean electronic permittivity. The principal indices are listed lowest first, and the birefringence is their spread.", "Tensors have x along a and y in the plane of a and b, and a Born tensor is that of the atom at its site's listed position, with a row for each direction of the field. An element's sites are numbered in the structure's order.", "The structure's stability wasn't tested in HSE06.", "The remaining notes are on the crystal's structure and ground state.", "Without a U, the gap in r²SCAN+rVV10 of a compound with moments on an open d shell can be several times too narrow.", "r²SCAN+rVV10 can choose the wrong magnetic order, or give one to a crystal that really has none."], "structure": {"cell": {"a": 8.927, "b": 7.96, "c": 4.25, "beta": 107.17}, "sites": [["Mn", "2a", 0, 0, 0], ["N", "8j", 0.0518, 0.1982, 0.3979], ["H", "8j", 0.0531, 0.3151, 0.2993], ["H", "8j", 0.1607, 0.1749, 0.5547], ["Cl", "4i", 0.2896, 0, 0.0265]], "relaxed_in": "r²SCAN+rVV10", "starting_structure": "a measured one from the Crystallography Open Database"}, "values": {"electronic_permittivity": 2.87, "refractive_index": 1.69, "principal_refractive_indices": [1.654, 1.682, 1.748], "birefringence": 0.094, "reflectance_below_the_gap": 0.066, "electronic_polarisability_Å3_per_formula_unit": 13.2, "electronic_permittivity_tensor": [[3.04, 0, -0.05], [0, 2.73, 0], [-0.05, 0, 2.84]], "born_charges_e": [{"site": "Mn", "mean": 2.15, "tensor": [[2.45, 0, -0.11], [0, 1.84, 0], [-0.07, 0, 2.15]]}, {"site": "N", "mean": -0.61, "tensor": [[-0.41, -0.11, 0], [0.05, -0.66, -0.12], [-0.16, -0.02, -0.76]]}, {"site": "H1", "mean": 0.34, "tensor": [[0.33, 0.01, 0.04], [0.03, 0.31, -0.09], [0.07, -0.04, 0.36]]}, {"site": "H2", "mean": 0.34, "tensor": [[0.24, -0.07, 0.03], [-0.07, 0.4, -0.08], [0.1, -0.1, 0.4]]}, {"site": "Cl", "mean": -1.21, "tensor": [[-1.54, 0, -0.07], [0, -1.01, 0], [-0.01, 0, -1.08]]}]}, "ground_state": {"method": "r²SCAN+rVV10", "program": "dft", "energy_above_hull_meV_per_atom": 145, "magnetic_order": "antiferromagnetic"}, "run_times": {"this_property": ["HSE06 single point (30 atoms, 12 k-points, spin-polarised): 26 s on 16 vCPUs (Intel Xeon).", "HSE06 DFPT permittivity and Born charges with their ground state (30 atoms, 12 k-points, further k-points of its own for the field's response, spin-polarised): 5.8 min on 16 vCPUs (Intel Xeon).", "Together these used 1.7 vCPU-hours."]}}